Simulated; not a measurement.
{"material": "amorphous Ta₇₆La₁₆Ti₈ oxide", "family": "optical oxide films and glasses", "design": {"base": "Ta", "second": "La", "second_percent": 16, "third": "Ti", "third_percent": 8, "fourth": null, "fourth_percent": 0}, "nominal_atomic_percent": {"La": 4.85, "O": 69.7, "Ta": 23.03, "Ti": 2.42}, "method": "One cell of this glass, which learned potentials quenched from the melt and DFT then relaxed. One cell's values scatter about the glass's. Springs kept the hot anions from pairing. So fast a quench leaves more disorder than a real glass has, and the composition may really crystallise or unmix. VASP then calculated the cells in r²SCAN+rVV10 at one k-point, without spin. A cell counts as relaxed if no force is over 0.15 eV/Å. A learned potential proposes how the ions follow a strain or a field, and directions in which it slides are pinned. That can leave one cell's modulus a fifth too high. The moduli are Voigt's averages, an upper bound. Neighbours are counted within 1.32 times the cation's usual distance to its three nearest anions, and their means are over the cations. The mean bond length averages each kind of bond's median. The formation energy is from the elements' crystals and molecules, whose runs had their own cutoff and k-meshes, with no correction. The electrons' responses are plain r²SCAN's. The spectrum is of independent electrons on a finer mesh, with the empty bands raised by HSE06's shift. Tauc's line is fitted where α is 30,000 to 200,000 per cm, and no gap is given where it ends well below the cells' lowest transitions. The index is at 633 nm, from ε∞ in a finite field, with that spectrum's dispersion.", "check_against_measurements": {"summary": "Against measurements on dense films and bulk glasses of oxides and oxynitrides, this method's mean error, and its root-mean-square error in a change, were: density 1% low and 5% (45 cases); Young's modulus 18% low and 21% (29 cases); index 1% high and 3% (34 cases); dielectric constant κ 3% low and 37% (76 cases); Tauc gap 13% low and 23% (31 cases, and 1 with no value). Over amorphous materials of all sorts, they were 1% high and 2% for 50 bond lengths, and 1% high and 13% for 53 coordination numbers. No formation energy or thermal conductivity was compared.", "properties": {"density": {"bar": "met", "least_change_taken_as_resolved": "12%"}, "Young's modulus": {"bar": "missed, with an error in a change of 21% (23% among films), against a bar of 11% and 64% for predicting no change", "least_change_taken_as_resolved": "26%"}, "refractive index": {"bar": "missed, with an error in a change of 4.1% among films, against a bar of 3.5% and 19% for predicting no change", "least_change_taken_as_resolved": "7%"}, "dielectric constant κ": {"bar": "missed, with an error in a change of 37% (45% among films), against a bar of 15% and 90% for predicting no change", "least_change_taken_as_resolved": "57%"}, "Tauc gap": {"bar": "missed, with an error in a change of 23%, against a bar of 9% and 39% for predicting no change", "least_change_taken_as_resolved": "26%"}, "mean bond length": {"bar": "missed, with an error in a change of 2.7% among films, against a bar of 2% and 22% for predicting no change", "least_change_taken_as_resolved": "4%"}, "mean coordination number": {"bar": "missed, with an error in a change of 13% (15% among films), against a bar of 10% and 69% for predicting no change", "least_change_taken_as_resolved": "17%"}}}, "atoms_in_the_cell": {"La": 4, "O": 67, "Ta": 22, "Ti": 3}, "density_g_per_cm3": 7.067, "youngs_modulus_gpa": 77.291, "mean_coordination": 5.69, "mean_bond_length_angstrom": 2.031, "formation_energy_ev_per_atom": -3.149, "bulk_modulus_gpa": 75.528, "shear_modulus_gpa": 29.069, "failures": [], "structure_from_the_learned_potential": {"cubic_cell_side_angstrom": 11.05, "positions_angstrom": {"La": [[0.701, 0.966, 8.567], [8.328, 1.621, 10.123], [9.495, 7.0, 2.842], [3.856, 2.3, 0.041]], "O": [[9.344, 10.427, 5.269], [6.305, 3.677, 3.032], [1.442, 3.796, 4.495], [7.376, 10.813, 6.652], [9.899, 0.609, 0.58], [6.161, 1.411, 4.8], [10.527, 4.043, 6.198], [4.709, 6.212, 6.525], [1.128, 9.902, 0.422], [4.91, 1.564, 2.025], [6.497, 8.062, 6.488], [10.356, 10.097, 9.306], [2.735, 8.455, 5.44], [4.95, 9.683, 5.431], [5.695, 4.356, 0.175], [8.865, 4.362, 8.637], [2.34, 4.817, 6.956], [3.452, 1.634, 4.615], [0.712, 6.34, 5.237], [1.889, 2.044, 6.918], [10.25, 3.362, 10.65], [10.3, 5.41, 0.973], [0.291, 1.314, 4.73], [4.369, 6.147, 9.312], [7.179, 2.351, 7.23], [7.335, 6.767, 8.503], [8.956, 2.324, 5.194], [9.816, 4.32, 3.28], [6.195, 7.338, 0.048], [5.947, 4.424, 8.405], [3.88, 10.927, 10.803], [7.647, 8.786, 2.301], [0.959, 10.229, 6.342], [8.304, 3.063, 1.245], [8.596, 7.268, 4.877], [10.437, 7.164, 10.039], [1.541, 6.103, 2.626], [7.427, 6.135, 2.177], [4.529, 3.394, 6.467], [1.393, 1.567, 10.803], [7.8, 4.914, 6.208], [0.177, 8.597, 4.114], [10.664, 10.745, 2.745], [4.873, 0.592, 7.495], [4.872, 9.246, 1.83], [7.994, 5.313, 10.728], [3.928, 3.985, 3.889], [0.176, 2.405, 2.327], [2.372, 8.648, 2.616], [2.273, 10.159, 8.72], [9.818, 6.602, 7.23], [2.907, 3.986, 1.292], [3.995, 8.758, 7.624], [3.326, 8.478, 10.757], [2.413, 0.327, 2.039], [5.819, 7.507, 3.878], [9.7, 8.897, 0.959], [3.471, 6.556, 4.241], [9.665, 1.894, 8.014], [7.473, 10.961, 0.437], [6.012, 1.89, 9.757], [1.335, 7.404, 7.757], [3.789, 3.172, 8.852], [4.659, 6.25, 1.882], [0.328, 4.98, 8.814], [8.031, 0.33, 3.259], [5.816, 9.652, 9.037]], "Ta": [[0.5, 5.756, 7.059], [4.748, 7.747, 5.337], [4.131, 5.017, 7.853], [8.646, 10.416, 1.677], [3.283, 5.223, 2.576], [6.34, 5.931, 9.785], [5.409, 2.315, 8.047], [8.044, 6.707, 6.539], [4.993, 2.331, 3.629], [6.033, 7.772, 1.919], [1.744, 7.427, 3.999], [3.082, 9.697, 1.224], [11.014, 10.467, 4.631], [2.124, 8.986, 7.221], [8.81, 3.366, 7.109], [9.944, 5.331, 10.07], [6.987, 4.441, 1.486], [2.778, 3.016, 5.696], [10.774, 3.12, 4.391], [7.889, 0.768, 5.081], [5.823, 9.899, 7.141], [0.707, 0.727, 1.275]], "Ti": [[10.778, 8.948, 10.529], [4.008, 9.615, 9.547], [10.102, 3.61, 1.399]]}}, "structure_relaxed_by_dft": {"cubic_cell_side_angstrom": 11.056, "positions_angstrom": {"La": [[0.678, 0.953, 8.588], [8.306, 1.628, 10.142], [9.537, 6.991, 2.853], [3.851, 2.317, 0.04]], "O": [[9.395, 10.474, 5.29], [6.298, 3.695, 3.05], [1.441, 3.821, 4.488], [7.38, 10.812, 6.639], [9.906, 0.604, 0.557], [6.18, 1.44, 4.804], [10.541, 4.052, 6.205], [4.717, 6.21, 6.532], [1.133, 9.913, 0.441], [4.919, 1.554, 2.024], [6.496, 8.074, 6.5], [10.365, 10.084, 9.314], [2.743, 8.429, 5.457], [4.934, 9.676, 5.431], [5.7, 4.338, 0.165], [8.875, 4.386, 8.636], [2.333, 4.824, 6.945], [3.442, 1.626, 4.613], [0.685, 6.355, 5.231], [1.869, 2.051, 6.931], [10.236, 3.367, 10.655], [10.307, 5.416, 0.975], [0.32, 1.33, 4.703], [4.377, 6.164, 9.313], [7.181, 2.353, 7.241], [7.349, 6.778, 8.507], [8.976, 2.333, 5.208], [9.814, 4.338, 3.281], [6.204, 7.332, 0.052], [5.951, 4.431, 8.405], [3.869, 10.934, 10.815], [7.665, 8.794, 2.297], [0.975, 10.243, 6.344], [8.296, 3.068, 1.263], [8.603, 7.274, 4.884], [10.429, 7.167, 10.042], [1.544, 6.119, 2.627], [7.458, 6.146, 2.18], [4.519, 3.396, 6.474], [1.399, 1.576, 10.809], [7.804, 4.911, 6.202], [0.171, 8.613, 4.091], [10.647, 10.766, 2.737], [4.879, 0.593, 7.483], [4.874, 9.222, 1.835], [7.993, 5.299, 10.735], [3.922, 3.991, 3.912], [0.162, 2.408, 2.32], [2.38, 8.668, 2.636], [2.258, 10.153, 8.748], [9.821, 6.606, 7.229], [2.892, 3.985, 1.301], [3.992, 8.78, 7.625], [3.335, 8.484, 10.779], [2.41, 0.338, 2.052], [5.837, 7.511, 3.883], [9.729, 8.896, 0.961], [3.478, 6.548, 4.239], [9.672, 1.921, 8.033], [7.472, 10.966, 0.439], [5.995, 1.885, 9.755], [1.332, 7.396, 7.757], [3.792, 3.191, 8.864], [4.711, 6.2, 1.906], [0.344, 4.991, 8.828], [8.05, 0.325, 3.257], [5.812, 9.64, 9.036]], "Ta": [[0.493, 5.752, 7.058], [4.75, 7.733, 5.335], [4.114, 5.018, 7.867], [8.665, 10.412, 1.67], [3.286, 5.223, 2.589], [6.348, 5.926, 9.783], [5.411, 2.322, 8.035], [8.04, 6.712, 6.545], [4.994, 2.331, 3.629], [6.064, 7.758, 1.926], [1.746, 7.438, 4.011], [3.091, 9.712, 1.241], [0.001, 10.488, 4.622], [2.12, 8.99, 7.231], [8.814, 3.38, 7.101], [9.948, 5.319, 10.072], [6.982, 4.451, 1.495], [2.766, 3.012, 5.696], [10.777, 3.132, 4.385], [7.906, 0.763, 5.077], [5.815, 9.901, 7.134], [0.705, 0.723, 1.273]], "Ti": [[10.801, 8.935, 10.533], [4.01, 9.615, 9.56], [10.103, 3.62, 1.405]]}}, "run_times": ["melt and quench on the learned potential PET-MAD-S 1.6 (with VASP's single points, to correct its pressure), 6 runs (96 to 102 atoms): 5,693 to 10,340 s each on 4 vCPUs (AMD EPYC, Intel Xeon).", "r²SCAN+rVV10 relaxation in VASP, 6 runs (96 to 102 atoms): 1,183 to 7,700 s each on 16 vCPUs (AMD EPYC, Intel Xeon).", "r²SCAN response to a field in VASP, 4 runs (99 to 102 atoms): 2,013 to 5,810 s each on 16 vCPUs (AMD EPYC, Intel Xeon).", "r²SCAN+rVV10 force constants in VASP, 4 runs (99 to 102 atoms): 722 to 1,130 s each on 16 vCPUs (AMD EPYC, Intel Xeon).", "r²SCAN+rVV10 elastic constants in VASP, 6 runs (96 to 102 atoms): 1,374 to 4,269 s each on 16 vCPUs (AMD EPYC, Intel Xeon).", "HSE06 levels in VASP, 4 runs (99 to 102 atoms): 373 to 639 s each on 16 vCPUs (AMD EPYC).", "r²SCAN optical spectrum in VASP, 4 runs (99 to 102 atoms): 1,146 to 2,631 s each on 16 vCPUs (AMD EPYC, Intel Xeon).", "r²SCAN response to a field in VASP (again, by damped steps, as the Born charges had missed their sum rule) (102 atoms): 3,913 s on 16 vCPUs (Intel Xeon)."]}